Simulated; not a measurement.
{"formula": "Mg5Pd4Cu", "space_group": "P4/mmm", "property": "relaxed structure and formation energy", "method": {"name": "r²SCAN", "program": "dft", "known_error": "On alloys and other crystals with few anions or none in our tests, it missed measured formation enthalpies by 0.05 eV per atom and volumes by 1.5% on average. Its competing phases and elements may have used any of our builds. Put on one zero, their energies agreed within 0.13 meV per atom in nine of ten, but about one magnetic run in fifty ended in another state."}, "notes": ["A learned potential took the relaxation's first steps, and DFT finished it. No distortion of lower symmetry was looked for, except any that an order of spins or orbitals brings, so the crystal may be unstable against one.", "The hull is built from a list of measured and predicted phases of these elements, in the same method. Most of those were relaxed by a learned potential and then loosely by DFT, which in a few left the potential's cell as it was.", "In our tests the cohesive energies of 22 transition metals missed by 0.4 eV per atom on average, and a compound carries its elements' errors in proportion.", "The states at the Fermi level are averaged over about 0.1 eV.", "A label such as Mg1 counts that element's sites, in the structure's order.", "The formation energy is relative to hcp Mg, fcc Pd (ferromagnetic in r²SCAN, unlike the real metal; the moments lower that metal by about 10 meV per Pd atom) and fcc Cu.", "Our list of phases has no other structure of this formula, so none was compared."], "caution": "Some of these results are doubtful; see the notes after them.", "values": {"formation_energy_eV_per_atom": -0.587, "energy_above_hull_meV_per_atom": 13, "cohesive_energy_eV_per_atom": 3.47, "band_gap_eV": 0.0, "states_at_fermi_level_per_eV_per_atom": 0.36, "unenhanced_sommerfeld_coefficient_mJ_per_K2_per_mol_of_atoms": 0.84, "density_g_per_cm3": 6.5, "volume_Å3_per_atom": 15.61, "magnetic_order": "none", "dimensions_of_bonding": 3, "is_polar": false, "nearest_neighbours_Å": {"Mg–Cu": 2.72, "Mg–Pd": 2.73}, "neighbours": {"Mg1": "8 Pd at 2.73 Å and 6 Mg (4 at 3.12 and 2 at 3.21 Å)", "Mg2": "8 Pd (4 at 2.73 and 4 at 2.74 Å) and 6 Mg (4 at 3.12 and 2 at 3.21 Å)", "Mg3": "4 Cu at 2.72 Å, 4 Pd at 2.73 Å and 6 Mg (4 at 3.12, 1 at 3.16 and 1 at 3.21 Å)", "Pd1": "8 Mg (4 at 2.73 and 4 at 2.74 Å) and 6 Pd (4 at 3.12, 1 at 3.20 and 1 at 3.22 Å)", "Pd2": "8 Mg at 2.73 Å, 5 Pd (4 at 3.12 and 1 at 3.22 Å) and 1 Cu at 3.18 Å", "Cu": "8 Mg at 2.72 Å, 4 Cu at 3.12 Å and 2 Pd at 3.18 Å"}, "lowest_mixture_of_other_formulas": [{"formula": "MgPd", "space_group": "Pm-3m", "share_of_atoms": 0.7, "formation_energy_eV_per_atom": -0.717, "structure_is_from": "the Materials Project"}, {"formula": "MgCu2", "space_group": "Fd-3m", "share_of_atoms": 0.15, "formation_energy_eV_per_atom": -0.126, "structure_is_from": "the Materials Project"}, {"formula": "Mg2Pd", "space_group": "Fd-3m", "share_of_atoms": 0.15, "formation_energy_eV_per_atom": -0.528, "structure_is_from": "the Materials Project"}], "energy_above_that_mixture_meV_per_atom": 13}, "structure": {"cell": {"a": 3.124, "c": 15.994}, "sites": [["Mg", "1a", 0, 0, 0], ["Mg", "2g", 0, 0, 0.2008], ["Mg", "2g", 0, 0, 0.4013], ["Pd", "2h", 0.5, 0.5, 0.0999], ["Pd", "2h", 0.5, 0.5, 0.3009], ["Cu", "1d", 0.5, 0.5, 0.5]], "relaxed_in": "r²SCAN", "before_relaxation": {"source": "a calculated one from the Alexandria database", "space_group": "P4/mmm", "cell": {"a": 3.198, "c": 15.781}, "sites": [["Mg", "1a", 0, 0, 0], ["Mg", "2g", 0, 0, 0.2009], ["Mg", "2g", 0, 0, 0.4007], ["Pd", "2h", 0.5, 0.5, 0.1], ["Pd", "2h", 0.5, 0.5, 0.3017], ["Cu", "1d", 0.5, 0.5, 0.5]]}}, "notes_on_the_results": {"notes": ["In a separate calculation of its elastic constants at 0 K, a strain lowered the structure's energy, so it came out mechanically unstable. These values are for it undistorted.", "The relaxed crystal is itself among the listed phases, one from Alexandria.", "No lower state came from starting with parallel spins."]}, "run_times": {"relaxation_and_ground_state": ["The learned potential PET-MAD, first guess at the structure, which DFT may not use (10 atoms): 11 s on 4 vCPUs (AMD EPYC).", "r²SCAN single point, 5 runs (10 atoms): from 10 s (50 k-points, spin-polarised) to 17 s (256 k-points, spin-polarised, light settings) on 4 vCPUs (AMD EPYC), summing to 68 s.", "r²SCAN relaxation, 2 runs (10 atoms): 9 s (288 k-points, 6 steps) and 18 s (576 k-points, 5 steps) on 16 vCPUs (AMD EPYC).", "r²SCAN single point with band energies (10 atoms, 324 k-points, bands at 162 k-points): 12 s on 16 vCPUs (AMD EPYC).", "Together these used 16 vCPU-minutes."]}}